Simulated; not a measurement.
{"formula": "Sr2NiH4", "space_group": "Pmmn", "property": "relaxed structure and formation energy", "method": {"name": "r²SCAN", "program": "dft", "known_error": "On compounds other than oxides and halides in our tests, it missed measured formation enthalpies by 0.06 eV per atom and volumes by 1.6% on average. Its competing phases and elements may have used any of our builds. Put on one zero, their energies agreed within 0.13 meV per atom in nine of ten, but about one magnetic run in fifty ended in another state."}, "notes": ["A learned potential took the relaxation's first steps, and DFT finished it. No distortion of lower symmetry was looked for, except any that an order of spins or orbitals brings, so the crystal may be unstable against one.", "The hull is built from a list of measured and predicted phases of these elements, in the same method. Most of those were relaxed by a learned potential and then loosely by DFT, which in a few left the potential's cell as it was.", "In our tests the cohesive energies of 22 transition metals missed by 0.4 eV per atom on average, and a compound carries its elements' errors in proportion.", "The formation energy leaves out zero-point energy, which matters with so much hydrogen.", "A label such as H1 counts that element's sites, in the structure's order."], "caution": "Some of these results are doubtful; see the notes after them.", "values": {"formation_energy_eV_per_atom": -0.529, "energy_above_hull_meV_per_atom": 38, "cohesive_energy_eV_per_atom": 3.04, "band_gap_eV": 0.84, "gap_is_direct": true, "least_direct_gap_eV": 0.84, "density_g_per_cm3": 3.74, "volume_Å3_per_atom": 15.1, "magnetic_order": "none", "dimensions_of_bonding": 3, "is_polar": false, "nearest_neighbours_Å": {"Ni–H": 1.56, "Sr–H": 2.54}, "neighbours": {"Sr": "8 H at 2.54 to 2.91 Å", "Ni": "4 H (2 at 1.56 and 2 at 1.63 Å) [NiH₄, with angles of 98, 101 and 146°]", "H1": "1 Ni at 1.56 Å and 4 Sr (1 at 2.54, 2 at 2.66 and 1 at 2.91 Å)", "H2": "1 Ni at 1.63 Å and 4 Sr (2 at 2.60 and 2 at 2.64 Å)"}, "shortest_distances_of_other_pairs_Å": {"Sr–Ni": 3.08, "Sr–Sr": 3.65}, "lowest_mixture_of_other_formulas": [{"formula": "SrH2", "space_group": "Pnma", "share_of_atoms": 0.857, "formation_energy_eV_per_atom": -0.661, "structure_is_from": "the Materials Project"}, {"formula": "Ni", "share_of_atoms": 0.143}], "energy_above_that_mixture_meV_per_atom": 38}, "structure": {"origin_choice": 2, "cell": {"a": 5.236, "b": 7.484, "c": 5.394}, "sites": [["Sr", "4e", 0.25, 0.5031, 0.2358], ["Ni", "2a", 0.25, 0.25, 0.7853], ["H", "4e", 0.25, 0.0505, 0.7012], ["H", "4f", 0.0157, 0.25, 0.9829]], "relaxed_in": "r²SCAN", "before_relaxation": {"source": "a calculated one from the Alexandria database", "space_group": "Pmmn", "origin_choice": 2, "cell": {"a": 5.243, "b": 7.532, "c": 5.434}, "sites": [["Sr", "4e", 0.25, 0.5033, 0.2348], ["Ni", "2a", 0.25, 0.25, 0.7884], ["H", "4e", 0.25, 0.0503, 0.697], ["H", "4f", 0.0131, 0.25, 0.9861]]}}, "notes_on_the_results": {"notes": ["Through its 8 H, Sr shares faces with 2 Sr and 1 Ni, edges with 4 Sr and 2 Ni, and corners with 8 Sr and 1 Ni. Through its 4 H, Ni shares faces with 2 Sr, edges with 4 Sr, and corners with 2 Sr.", "The formation energy is relative to fcc Sr (ferromagnetic in r²SCAN, unlike the real metal; the moments lower that metal by about 8 meV per Sr atom), ferromagnetic fcc Ni and H₂ molecules.", "Another structure of this formula, one built by analogy with a form of Mg₂NiH₄, in space group C2/c, lies 6 meV per atom below the crystal. That structure has a formation energy of −0.535 eV per atom and 15.1 Å³ per atom, and is listed with 28 atoms in its primitive cell. On its own mesh of k-points, that structure's gap is 1.2 eV in r²SCAN.", "No moments survive from a start with parallel spins.", "The band gap is direct, at a point near k = (0, 0, 0.14). The valence bands are as high at Γ, to within 0.01 eV. Here k is in the reciprocal axes of the conventional cell.", "At its size, the gap in r²SCAN is typically 20 to 40% too narrow, by our tests, and can be under half the real one."]}, "run_times": {"relaxation_and_ground_state": ["The learned potential PET-OMat, first guess at the structure, which DFT may not use (14 atoms): 11 s on 4 vCPUs (AMD EPYC).", "r²SCAN single point, 3 runs (14 atoms): from 10 s (200 k-points) to 14 s (192 k-points) on 4 vCPUs (AMD EPYC), summing to 36 s.", "r²SCAN relaxation (14 atoms, 96 k-points, 6 steps): 6 s on 16 vCPUs (Intel Xeon).", "r²SCAN single point with band energies (14 atoms, 96 k-points, bands at 127 k-points): 7 s on 16 vCPUs (AMD EPYC).", "r²SCAN single point with band energies, 2 runs (14 atoms, 96 k-points): 8 s (bands at 10 k-points) and 9 s (bands at 19 k-points) on 4 vCPUs (AMD EPYC).", "Together these used 7.7 vCPU-minutes."]}}